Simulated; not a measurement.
{"material": "NaTaO₃/YScO₃ on AgTaO₃(001)", "family": "junctions of perovskite oxides", "design": {"substrate": "AgTaO3", "face": "001", "first": "NaTaO3", "second": "YScO3"}, "junction": "NaTaO₃/YScO₃ on AgTaO₃(001)", "structure": "perovskite", "substrate": "AgTaO₃", "face": "(001)", "method": {"program": "dft", "version": "0.2.0 for most permittivities and relaxations of superlattices", "settings": "PAW at 520 eV. Each layer is relaxed in r²SCAN as a strained bulk crystal. Its band edges are those of a dielectric-dependent hybrid, which is PBE0 with its share of exact exchange set once to the inverse of the layer's electronic permittivity in r²SCAN. r²SCAN adds the shifts from a finer k-mesh and from spin–orbit coupling. The potentials at the atoms of an r²SCAN superlattice line up the two layers, whose middles are held while the interfaces relax, and the barriers are the mean of its two interfaces'."}, "check_against_measurements": {"summary": "The barrier for holes was compared with five measured junctions (Schafranek et al., 2011; Treske et al., 2015; Baniecki et al., 2017; Kim et al., 2019; Hoffmann et al., 2026), which are too few for a verdict. Two of the five are photoemission values that their authors think 0.3 and 0.4 eV too small, and two more junctions were left out since laboratories disagree. Its mean error was 0.58 eV in a value, more than the measured values' mean size of 0.34 eV, and 0.43 eV in a change between two junctions, which beats predicting no change (0.73 eV) only through one of the five. Two barriers calculated as 1.1 eV were measured as 0.16 and 0.30 eV, and one calculated as −0.54 eV as 0.15 eV. HSE06, which hadn't been chosen beforehand, did better on the same five, with 0.37 eV in a value and 0.16 eV in a change. The barrier for electrons did worse than predicting no change, with a mean error of 1.2 eV on six junctions, whose values were derived from valence offsets and gaps, or from tunnelling fits that their authors call underestimates (Kim et al., 2017 and 2019; Cho et al., 2021). Alloys and the gaps are unchecked.", "properties": {"barrier for holes": {"bar": "missed, with too few cases, an error in a change of 0.43 eV, against a bar of 0.35 and 0.73 for predicting no change, and an error in a value of 0.58 eV, against a bar of 0.17", "least_change_taken_as_resolved": "0.75 eV"}}, "failed": {"barrier for electrons": "an error in a change of 0.83 eV, against a bar of 0.13 and 0.27 for predicting no change"}}, "warnings": "An alloy is one small ordered cell, the interfaces are undoped, and the atoms don't vibrate. Whether a layer could be grown, or would relax its strain, separate or take another structure, is untested. Each bulk layer keeps a centre of inversion, so a ferroelectric is calculated unpolarised. The superlattice's free planes can polarise. In five junctions with a titanate, barring their moves in the plane changed the r²SCAN line-up by up to 0.05 eV. Relaxed in the DFT code's r²SCAN, eleven alloys' lattice constants lay from 0.1% below to 0.8% above the interpolated ones, so an alloy's strains can be out by that much. Two B cations in equal amounts are in rock-salt order, whose gap may be far from a random alloy's. The layers share an AO plane at one interface and a BO₂ plane at the other, and the barriers are the mean of the two. Those planes leave no charge even where the cations' valences differ, so any electron gas is left out.", "definitions": "The barrier for electrons is the second layer's conduction edge less the first's, and that for holes is the first's valence edge less the second's. Of the four methods, the last is the result, and the only one that the check against measurements speaks of. The substrate only sets the lattice in the plane. Strain is positive under tension, against a lattice that in an alloy is interpolated linearly between calculated ones.", "barriers_from_the_first_layer_into_the_second_eV": {"r²SCAN": {"electrons": 2.259, "holes": -0.375}, "HSE06": {"electrons": 2.526, "holes": -0.361}, "dielectric-dependent hybrid": {"electrons": 2.561, "holes": -0.25}, "that hybrid with spin–orbit coupling": {"electrons": 2.679, "holes": -0.262}}, "calculated_alignment": "staggered (type II)", "layers": [{"material": "NaTaO₃", "is_an_ordered_model_of_an_alloy": false, "strains_along_the_cell_vectors_in_the_plane_percent": [1.17, 1.17], "principal_strains_in_the_plane_percent": [1.17, 1.17], "strain_along_the_growth_percent": -0.23, "mean_bonds_A": {"Ta–O": 1.987}, "mean_B_O_B_angles_degrees": {"in the plane": 160.5, "across the plane": 157.3}, "electronic_permittivity_r2scan": 4.75, "share_of_exact_exchange": 0.211, "orbitals_of_the_edges_r2scan": {"valence": {"O 2p": 0.996}, "conduction": {"O 2p": 0.011, "Ta 5d": 0.989}}, "gap_eV": {"r²SCAN": 3.079, "HSE06": 4.057, "dielectric-dependent hybrid": 4.461, "that hybrid with spin–orbit coupling": 4.349}, "structure_before_relaxing_A": {"symbols": ["O", "O", "O", "O", "O", "O", "O", "O", "O", "O", "O", "O", "Ta", "Ta", "Ta", "Ta", "Na", "Na", "Na", "Na"], "cell": [[5.554, 0.0, 0.0], [0.0, 5.554, 0.0], [0.0, 0.0, 7.711189]], "positions": [[1.24965, 1.52735, -0.192756], [4.02665, 1.24965, 0.192756], [1.52735, 4.30435, -0.192756], [4.30435, 4.02665, 0.192756], [0.277735, 0.0, 1.927797], [2.499265, 2.777, 1.927797], [1.24965, 1.52735, 4.04835], [4.02665, 1.24965, 3.662839], [1.52735, 4.30435, 4.04835], [4.30435, 4.02665, 3.662839], [-0.277735, 0.0, 5.783392], [3.054735, 2.777, 5.783392], [0.0, 0.0, 0.0], [2.777, 2.777, 0.0], [0.0, 0.0, 3.855594], [2.777, 2.777, 3.855594], [2.777, 0.0, 1.927797], [0.0, 2.777, 1.927797], [2.777, 0.0, 5.783392], [0.0, 2.777, 5.783392]]}, "structure_after_relaxing_A": {"symbols": ["O", "O", "O", "O", "O", "O", "O", "O", "O", "O", "O", "O", "Ta", "Ta", "Ta", "Ta", "Na", "Na", "Na", "Na"], "cell": [[5.554, 0.0, 0.0], [0.0, 5.554, 0.0], [0.0, 0.0, 7.747046]], "positions": [[1.247554, 1.528149, 7.473379], [4.024554, 1.248851, 0.273667], [1.529446, 4.305149, 7.473379], [4.306446, 4.025851, 0.273667], [0.385349, 0.054433, 1.936762], [2.391651, 2.831433, 1.936762], [1.247554, 1.528149, 4.14719], [4.024554, 1.248851, 3.599856], [1.529446, 4.305149, 4.14719], [4.306446, 4.025851, 3.599856], [5.168651, -0.054433, 5.810285], [3.162349, 2.722567, 5.810285], [0.0, -0.0, -0.0], [2.777, 2.777, -0.0], [0.0, -0.0, 3.873523], [2.777, 2.777, 3.873523], [2.806882, -0.098601, 1.936762], [-0.029882, 2.678399, 1.936762], [2.747118, 0.098601, 5.810285], [0.029882, 2.875601, 5.810285]]}}, {"material": "YScO₃", "is_an_ordered_model_of_an_alloy": false, "strains_along_the_cell_vectors_in_the_plane_percent": [-0.36, -0.36], "principal_strains_in_the_plane_percent": [-0.36, -0.36], "strain_along_the_growth_percent": 0.65, "mean_bonds_A": {"Sc–O": 2.098}, "mean_B_O_B_angles_degrees": {"in the plane": 141.3, "across the plane": 137.2}, "electronic_permittivity_r2scan": 4.35, "share_of_exact_exchange": 0.23, "orbitals_of_the_edges_r2scan": {"valence": {"O 2p": 0.987, "Y 4d": 0.008}, "conduction": {"O 2p": 0.058, "Sc 3d": 0.835, "Y 4d": 0.106}}, "gap_eV": {"r²SCAN": 4.964, "HSE06": 6.221, "dielectric-dependent hybrid": 6.772, "that hybrid with spin–orbit coupling": 6.766}, "structure_before_relaxing_A": {"symbols": ["O", "O", "O", "O", "O", "O", "O", "O", "O", "O", "O", "O", "Sc", "Sc", "Sc", "Sc", "Y", "Y", "Y", "Y"], "cell": [[5.554, 0.0, 0.0], [0.0, 5.554, 0.0], [0.0, 0.0, 7.90002]], "positions": [[1.24965, 1.52735, -0.197496], [4.02665, 1.24965, 0.197496], [1.52735, 4.30435, -0.197496], [4.30435, 4.02665, 0.197496], [0.277706, 0.0, 1.975005], [2.499294, 2.777, 1.975005], [1.24965, 1.52735, 4.147506], [4.02665, 1.24965, 3.752514], [1.52735, 4.30435, 4.147506], [4.30435, 4.02665, 3.752514], [-0.277706, 0.0, 5.925015], [3.054706, 2.777, 5.925015], [0.0, 0.0, 0.0], [2.777, 2.777, 0.0], [0.0, 0.0, 3.95001], [2.777, 2.777, 3.95001], [2.777, 0.0, 1.975005], [0.0, 2.777, 1.975005], [2.777, 0.0, 5.925015], [0.0, 2.777, 5.925015]]}, "structure_after_relaxing_A": {"symbols": ["O", "O", "O", "O", "O", "O", "O", "O", "O", "O", "O", "O", "Sc", "Sc", "Sc", "Sc", "Y", "Y", "Y", "Y"], "cell": [[5.554, 0.0, 0.0], [0.0, 5.554, 0.0], [0.0, 0.0, 7.934513]], "positions": [[1.086012, 1.693853, 7.394978], [3.863012, 1.083147, 0.539534], [1.690988, 4.470853, 7.394978], [4.467988, 3.860147, 0.539534], [0.714649, 0.3057, 1.983628], [2.062351, 3.0827, 1.983628], [1.086012, 1.693853, 4.506791], [3.863012, 1.083147, 3.427722], [1.690988, 4.470853, 4.506791], [4.467988, 3.860147, 3.427722], [4.839351, -0.3057, 5.950884], [3.491649, 2.4713, 5.950884], [-0.0, 0.0, 0.0], [2.777, 2.777, 0.0], [0.0, 0.0, 3.967256], [2.777, 2.777, 3.967256], [2.873298, -0.310242, 1.983628], [-0.096298, 2.466758, 1.983628], [2.680702, 0.310242, 5.950884], [0.096298, 3.087242, 5.950884]]}}], "superlattice": {"thicknesses_A": {"NaTaO₃": 21.3, "YScO₃": 25.8}, "atoms_held": [1, 3, 6, 8, 11, 14, 17, 20, 23, 26, 29, 31, 34, 36, 39, 42, 45, 48, 51, 53, 56, 59, 63, 66, 70, 73, 76, 79, 82, 85, 89, 92, 95, 98, 102, 105, 108, 111, 115, 118], "structure_before_relaxing_A": {"symbols": ["O", "O", "O", "O", "O", "O", "O", "O", "O", "O", "O", "O", "O", "O", "O", "O", "O", "O", "O", "O", "O", "O", "O", "O", "O", "O", "O", "O", "O", "O", "O", "O", "O", "Ta", "Ta", "Ta", "Ta", "Ta", "Ta", "Ta", "Ta", "Ta", "Ta", "Ta", "Na", "Na", "Na", "Na", "Na", "Na", "Na", "Na", "Na", "Na", "Na", "O", "O", "O", "O", "O", "O", "O", "O", "O", "O", "O", "O", "O", "O", "O", "O", "O", "O", "O", "O", "O", "O", "O", "O", "O", "O", "O", "O", "O", "O", "O", "O", "O", "O", "O", "O", "O", "O", "O", "Sc", "Sc", "Sc", "Sc", "Sc", "Sc", "Sc", "Sc", "Sc", "Sc", "Sc", "Sc", "Sc", "Y", "Y", "Y", "Y", "Y", "Y", "Y", "Y", "Y", "Y", "Y", "Y", "Y"], "cell": [[5.554, 0.0, 0.0], [0.0, 5.554, 0.0], [0.0, 0.0, 47.091544]], "positions": [[1.247554, 1.528149, 46.817877], [1.247554, 1.528149, 7.473379], [1.247554, 1.528149, 15.220425], [4.024554, 1.248851, 8.020713], [4.024554, 1.248851, 15.767759], [1.529446, 4.305149, 46.817877], [1.529446, 4.305149, 7.473379], [1.529446, 4.305149, 15.220425], [4.306446, 4.025851, 8.020713], [4.306446, 4.025851, 15.767759], [0.385349, 0.054433, 1.936762], [0.385349, 0.054433, 9.683808], [0.385349, 0.054433, 17.430854], [2.391651, 2.831433, 1.936762], [2.391651, 2.831433, 9.683808], [2.391651, 2.831433, 17.430854], [1.247554, 1.528149, 4.14719], [1.247554, 1.528149, 11.894236], [1.247554, 1.528149, 19.641282], [4.024554, 1.248851, 3.599856], [4.024554, 1.248851, 11.346902], [4.024554, 1.248851, 19.093948], [1.529446, 4.305149, 4.14719], [1.529446, 4.305149, 11.894236], [1.529446, 4.305149, 19.641282], [4.306446, 4.025851, 3.599856], [4.306446, 4.025851, 11.346902], [4.306446, 4.025851, 19.093948], [5.168651, 5.499567, 5.810285], [5.168651, 5.499567, 13.557331], [3.162349, 2.722567, 5.810285], [3.162349, 2.722567, 13.557331], [3.162349, 2.722567, 21.304377], [-0.0, -0.0, -0.0], [-0.0, -0.0, 7.747046], [-0.0, -0.0, 15.494092], [2.777, 2.777, 7.747046], [2.777, 2.777, 15.494092], [-0.0, -0.0, 3.873523], [-0.0, -0.0, 11.620569], [-0.0, -0.0, 19.367615], [2.777, 2.777, 3.873523], [2.777, 2.777, 11.620569], [2.777, 2.777, 19.367615], [2.806882, 5.455399, 1.936762], [2.806882, 5.455399, 9.683808], [2.806882, 5.455399, 17.430854], [5.524118, 2.678399, 1.936762], [5.524118, 2.678399, 9.683808], [5.524118, 2.678399, 17.430854], [2.747118, 0.098601, 5.810285], [2.747118, 0.098601, 13.557331], [0.029882, 2.875601, 5.810285], [0.029882, 2.875601, 13.557331], [0.029882, 2.875601, 21.304377], [1.086012, 1.693853, 22.74847], [1.086012, 1.693853, 30.682983], [1.086012, 1.693853, 38.617496], [3.863012, 1.083147, 23.827539], [3.863012, 1.083147, 31.762052], [3.863012, 1.083147, 39.696565], [3.863012, 1.083147, 0.539534], [1.690988, 4.470853, 22.74847], [1.690988, 4.470853, 30.682983], [1.690988, 4.470853, 38.617496], [4.467988, 3.860147, 23.827539], [4.467988, 3.860147, 31.762052], [4.467988, 3.860147, 39.696565], [4.467988, 3.860147, 0.539534], [0.714649, 0.3057, 25.271633], [0.714649, 0.3057, 33.206146], [0.714649, 0.3057, 41.140659], [2.062351, 3.0827, 25.271633], [2.062351, 3.0827, 33.206146], [2.062351, 3.0827, 41.140659], [1.086012, 1.693853, 27.794796], [1.086012, 1.693853, 35.729309], [1.086012, 1.693853, 43.663822], [3.863012, 1.083147, 26.715727], [3.863012, 1.083147, 34.65024], [3.863012, 1.083147, 42.584753], [1.690988, 4.470853, 27.794796], [1.690988, 4.470853, 35.729309], [1.690988, 4.470853, 43.663822], [4.467988, 3.860147, 26.715727], [4.467988, 3.860147, 34.65024], [4.467988, 3.860147, 42.584753], [4.839351, 5.2483, 21.304376], [4.839351, 5.2483, 29.238889], [4.839351, 5.2483, 37.173402], [4.839351, 5.2483, 45.107915], [3.491649, 2.4713, 29.238889], [3.491649, 2.4713, 37.173402], [3.491649, 2.4713, 45.107915], [0.0, 0.0, 23.288005], [0.0, 0.0, 31.222518], [0.0, 0.0, 39.157031], [2.777, 2.777, 23.288005], [2.777, 2.777, 31.222518], [2.777, 2.777, 39.157031], [2.777, 2.777, 0.0], [0.0, 0.0, 27.255261], [0.0, 0.0, 35.189774], [0.0, 0.0, 43.124287], [2.777, 2.777, 27.255261], [2.777, 2.777, 35.189774], [2.777, 2.777, 43.124287], [2.873298, 5.243758, 25.271633], [2.873298, 5.243758, 33.206146], [2.873298, 5.243758, 41.140659], [5.457702, 2.466758, 25.271633], [5.457702, 2.466758, 33.206146], [5.457702, 2.466758, 41.140659], [2.680702, 0.310242, 21.304376], [2.680702, 0.310242, 29.238889], [2.680702, 0.310242, 37.173402], [2.680702, 0.310242, 45.107915], [0.096298, 3.087242, 29.238889], [0.096298, 3.087242, 37.173402], [0.096298, 3.087242, 45.107915]]}, "structure_after_relaxing_A": {"symbols": ["O", "O", "O", "O", "O", "O", "O", "O", "O", "O", "O", "O", "O", "O", "O", "O", "O", "O", "O", "O", "O", "O", "O", "O", "O", "O", "O", "O", "O", "O", "O", "O", "O", "Ta", "Ta", "Ta", "Ta", "Ta", "Ta", "Ta", "Ta", "Ta", "Ta", "Ta", "Na", "Na", "Na", "Na", "Na", "Na", "Na", "Na", "Na", "Na", "Na", "O", "O", "O", "O", "O", "O", "O", "O", "O", "O", "O", "O", "O", "O", "O", "O", "O", "O", "O", "O", "O", "O", "O", "O", "O", "O", "O", "O", "O", "O", "O", "O", "O", "O", "O", "O", "O", "O", "O", "Sc", "Sc", "Sc", "Sc", "Sc", "Sc", "Sc", "Sc", "Sc", "Sc", "Sc", "Sc", "Sc", "Y", "Y", "Y", "Y", "Y", "Y", "Y", "Y", "Y", "Y", "Y", "Y", "Y"], "cell": [[5.554, 0.0, 0.0], [0.0, 5.554, 0.0], [0.0, 0.0, 47.091544]], "positions": [[1.095063, 1.474192, 46.53483], [1.247554, 1.528149, 7.473379], [1.261952, 1.519337, 15.218803], [4.024554, 1.248851, 8.020713], [4.049427, 1.272726, 15.773333], [1.577174, 4.355848, 46.512559], [1.529446, 4.305149, 7.473379], [1.521662, 4.294512, 15.217467], [4.306446, 4.025851, 8.020713], [4.290045, 4.047834, 15.766088], [0.401778, 0.087418, 1.904269], [0.385349, 0.054433, 9.683808], [0.419918, 0.045548, 17.426543], [2.374974, 2.892495, 1.981226], [2.391651, 2.831433, 9.683808], [2.370494, 2.822332, 17.435506], [1.243651, 1.544077, 4.143966], [1.247554, 1.528149, 11.894236], [1.292542, 1.491151, 19.71649], [4.039432, 1.26401, 3.595962], [4.024554, 1.248851, 11.346902], [4.000617, 1.167389, 19.042336], [1.540946, 4.344194, 4.155639], [1.529446, 4.305149, 11.894236], [1.688916, 4.395179, 19.760329], [4.327818, 4.044203, 3.610245], [4.306446, 4.025851, 11.346902], [4.425478, 3.939213, 18.985018], [5.164502, 5.517672, 5.809898], [5.168651, 5.499567, 13.557331], [3.155382, 2.736494, 5.821915], [3.162349, 2.722567, 13.557331], [3.321939, 2.591216, 21.203148], [-0.080422, -0.057812, 0.03309], [0.0, 0.0, 7.747046], [0.003094, 0.010861, 15.493238], [2.777, 2.777, 7.747046], [2.780176, 2.791629, 15.492732], [0.010283, -0.026827, 3.897061], [0.0, 0.0, 11.620569], [-0.020951, 0.064675, 19.37313], [2.774339, 2.750473, 3.83964], [2.777, 2.777, 11.620569], [2.86183, 2.885887, 19.367312], [2.766845, 5.418268, 2.063133], [2.806882, 5.455399, 9.683808], [2.789708, 5.509106, 17.359425], [5.576619, 2.646045, 2.050649], [5.524118, 2.678399, 9.683808], [5.559444, 2.682715, 17.328839], [2.751776, 0.092989, 5.829353], [2.747118, 0.098601, 13.557331], [0.021244, 2.857959, 5.821428], [0.029882, 2.875601, 13.557331], [0.075493, 2.98631, 21.39183], [1.235617, 1.597354, 22.743789], [1.086012, 1.693853, 30.682983], [1.083404, 1.690569, 38.619677], [3.926387, 1.09133, 23.690315], [3.863012, 1.083147, 31.762052], [3.867158, 1.0808, 39.701821], [3.823777, 0.879006, 0.206732], [1.861378, 4.559099, 22.884281], [1.690988, 4.470853, 30.682983], [1.689816, 4.465781, 38.616533], [4.477705, 3.893114, 23.867609], [4.467988, 3.860147, 31.762052], [4.461187, 3.861122, 39.709471], [4.644283, 3.73372, 0.205305], [0.731434, 0.301489, 25.269595], [0.714649, 0.3057, 33.206146], [0.724986, 0.293792, 41.135867], [2.072252, 3.076641, 25.270979], [2.062351, 3.0827, 33.206146], [2.058695, 3.068069, 41.136968], [1.111484, 1.676661, 27.801325], [1.086012, 1.693853, 35.729309], [1.09325, 1.657875, 43.673901], [3.894789, 1.101026, 26.643446], [3.863012, 1.083147, 34.65024], [3.878604, 1.059148, 42.585562], [1.683461, 4.450596, 27.811442], [1.690988, 4.470853, 35.729309], [1.70912, 4.452588, 43.648072], [4.484635, 3.855474, 26.725195], [4.467988, 3.860147, 34.65024], [4.481554, 3.831258, 42.608684], [4.985153, 5.382754, 21.213161], [4.836677, 5.251432, 29.235089], [4.839351, 5.2483, 37.173402], [4.902746, 5.258555, 45.115362], [3.50075, 2.462009, 29.234709], [3.491649, 2.4713, 37.173402], [3.44559, 2.462343, 45.085475], [0.094505, -0.034699, 23.301136], [0.0, 0.0, 31.222518], [0.00059, -0.004854, 39.151036], [2.761885, 2.795019, 23.312961], [2.777, 2.777, 31.222518], [2.774725, 2.771646, 39.154422], [2.832446, 2.765151, 0.01066], [0.011135, -0.001365, 27.244903], [0.0, 0.0, 35.189774], [0.029087, -0.028818, 43.099122], [2.790263, 2.779966, 27.249075], [2.777, 2.777, 35.189774], [2.766301, 2.749364, 43.115453], [2.911067, 5.250495, 25.189357], [2.873298, 5.243758, 33.206146], [2.882883, 5.227506, 41.142859], [5.459066, 2.467385, 25.261357], [5.457702, 2.466758, 33.206146], [5.451366, 2.451367, 41.137545], [2.721733, 0.360377, 21.449311], [2.673447, 0.306927, 29.238149], [2.680702, 0.310242, 37.173402], [2.678328, 0.281931, 45.125085], [0.104503, 3.088535, 29.223307], [0.096298, 3.087242, 37.173402], [0.068946, 3.031658, 45.123222]]}}, "run_times": ["r²SCAN relaxation of a strained layer in the DFT code, 4 runs (20 atoms): 58 to 75 s each on 16 vCPUs (Intel Xeon).", "r²SCAN bands and permittivity of a strained layer in the DFT code, 2 runs (20 atoms): 58 to 95 s each on 16 vCPUs (AMD EPYC, Intel Xeon).", "r²SCAN, HSE06, dielectric-dependent hybrid and spin–orbit levels of a strained layer in the DFT code, 2 runs (20 atoms): 88 to 175 s each on 16 vCPUs (AMD EPYC, Intel Xeon).", "r²SCAN relaxation of the superlattice (120 atoms): 223 s on 16 vCPUs (AMD EPYC)."]}